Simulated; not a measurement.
{"property": "binding energies and charge levels of a defect pair", "host": "θ-Al₂O₃", "formula": "Al2O3", "space_group": "C2/m", "defect": "Hf on a site of Al next to Mg on a site of Al", "symbol": "Hf_Al–Mg_Al", "method": "The defects' values and the gaps are calculated by DFT, and not measured. The main ones are the hybrid HSE06's, with PBE0's and r²SCAN's beside them where those were obtained. The program is the DFT code, a plane-wave PAW code, at 420 eV, with one mean-value k-point in each supercell. In every functional the cell is held at r²SCAN's lattice, and the host's sites and the distances between them are r²SCAN's. At each charge r²SCAN relaxed many starts in the small cell (sites, bonds made or broken, spins and random moves), and the best of those in the main cell. HSE06 then relaxed the best few at the charges that might be stable, with further starts where a carrier might settle on one atom. PBE0, whose gap is wider, relaxed HSE06's lowest states again. Charged cells have Kumagai and Oba's correction (Phys. Rev. B 89, 195205), by our own code, with the static permittivity. Band edges are the perfect crystal's in the same functional, a hybrid's from a coarse mesh plus r²SCAN's change to a fine one, and they aren't shifted to the measured gap. As a check of the size, r²SCAN's lowest structures were relaxed again in the large cell. There is no spin–orbit coupling, dispersion term or vibrational energy. Each run's spin is collinear and fixed. Open shells with no net spin were tried only on dangling bonds in a covalent crystal, or where some moments had turned over by themselves. Holes on separate anions were mostly tried only with parallel spins, so their net spin is undecided.", "known_error": "Against 60 measured levels of pairs, most of them in Si and none a deep one in an oxide, this method's HSE06 missed by 0.09 eV on average and by at most 0.42, so close levels or spins may be in the wrong order, and 14 of the 60 came out metastable or at or beyond a band's edge. Against 18 measured binding energies HSE06 missed by 0.21 eV on average and by at most 0.74, nearly always binding too strongly. Other functionals' values weren't checked against measurements. Levels in wide-gap oxides and nitrides are probably less sure, since they move with the share of exact exchange. The large cell moved about 95% of r²SCAN's levels and bindings by 0.09 eV or less, though it tends to move a layered host's further. Searching 61 defects again, with three times the random moves, found a lower state in HSE06 for 5 of them, by 0.2 to 0.5 eV, and at 7 of 183 stable charges.", "definitions": "The two parts are nearest neighbours of their kinds of site, and an interstitial lies beside its partner or on an atom beside it. A binding energy is the separate parts' energy less the pair's, so it's positive where they attract. At a fixed charge the parts share it in the cheapest way that their counted states allow, which may leave a hole (h⁺) or an electron (e⁻) to the crystal. At a given Fermi level each has its own stable charge, and electrons come and go at that level. A neutral defect is the lowest of its neutral state and its charged ones with their carriers given to the crystal, at the band's edge or self-trapped. Each charge has the lowest sites, shape and spin that were found for it, so a level may join states on unlike sites. Levels are thermodynamic. Stable charges, structures and unlabelled values are HSE06's. A level at or just beyond an edge is of a localised state, and may lie inside the real gap, above all where HSE06's is too narrow. Another functional's values are for the same charges, from its own valence band, and may lie outside its own gap. They're left out where no such state was obtained in it, or its lowest isn't counted. A state isn't counted if a carrier has over 30% of its weight spread on the far half of the atoms, so shallow, hydrogen-like levels are missing, and such a donor or acceptor shows as charged across the gap. Nor is one in which the host breaks down at an extreme charge, by joining its anions with more holes than the parts bring or by further atoms leaving their sites, though most that have a milder charge's shape do count, as do most pairs with v_O at +2. Such states weren't searched in full. A state's energy is its cell's less the perfect cell's, with its electrons exchanged at the valence band's top and no reservoir for its atoms. Its nearest atoms are in Å from its middle. An atom's moment is the spin in its share of the cell, which can be a neighbour's dangling bond's. A small v is a vacancy.", "notes_with_values_in_HSE06_unless_they_name_another_method": [], "band_gap_eV": {"HSE06": 6.57, "PBE0": 7.32, "r2SCAN": 5.55}, "binding_energies": {"at_fixed_charge": [{"reaction": "Hf_Al(+1) + Mg_Al(0) → Hf_Al–Mg_Al(+1)", "binding_eV": {"HSE06": 0.25, "PBE0": 0.25}}, {"reaction": "Hf_Al(+1) + Mg_Al(-1) → Hf_Al–Mg_Al(0)", "binding_eV": {"HSE06": 0.68, "PBE0": 0.67, "r2SCAN": 0.68, "r2SCAN_in_the_large_cell": 0.67}}, {"reaction": "Hf_Al(0) + Mg_Al(-1) → Hf_Al–Mg_Al(-1)", "binding_eV": {"HSE06": 0.18, "PBE0": 0.18, "r2SCAN": 0.18, "r2SCAN_in_the_large_cell": 0.18}}, {"reaction": "Hf_Al(-1) + Mg_Al(-1) → Hf_Al–Mg_Al(-2)", "binding_eV": {"HSE06": -0.17, "PBE0": -0.17, "r2SCAN": -0.17, "r2SCAN_in_the_large_cell": -0.17}}], "by_fermi_level_in_HSE06": [{"fermi_level": "the valence band's top", "reaction": "Hf_Al(+1) + Mg_Al(+1) + e⁻ → Hf_Al–Mg_Al(+1)", "binding_eV": {"HSE06": 0.07}}, {"fermi_level": "mid-gap", "reaction": "Hf_Al(+1) + Mg_Al(-1) → Hf_Al–Mg_Al(0)", "binding_eV": {"HSE06": 0.68}}, {"fermi_level": "the conduction band's bottom", "reaction": "Hf_Al(-1) + Mg_Al(-1) → Hf_Al–Mg_Al(-2)", "binding_eV": {"HSE06": -0.17}}], "between_neutral_defects_in_HSE06": {"binding_eV": {"HSE06": 5.76}, "with_their_carriers_in_the_crystal": []}}, "stable_charges_in_HSE06": [1, 0, -1, -2], "charge_transition_levels": [{"transition": "(+1/0)", "above_valence_band_eV": {"HSE06": 0.15, "PBE0": 0.53}, "below_conduction_band_in_HSE06_eV": 6.42}, {"transition": "(0/-1)", "above_valence_band_eV": {"HSE06": 6.15, "PBE0": 6.55, "r2SCAN": 5.26, "r2SCAN_in_the_large_cell": 5.26}, "below_conduction_band_in_HSE06_eV": 0.42}, {"transition": "(-1/-2)", "above_valence_band_eV": {"HSE06": 6.17, "PBE0": 6.56, "r2SCAN": 5.39, "r2SCAN_in_the_large_cell": 5.4}, "below_conduction_band_in_HSE06_eV": 0.4}], "parts_alone": {"Hf_Al": {"stable_charges_in_HSE06": [1, 0, -1], "charge_transition_levels": [{"transition": "(+1/0)", "above_valence_band_eV": {"HSE06": 5.65, "PBE0": 6.05, "r2SCAN": 4.76, "r2SCAN_in_the_large_cell": 4.77}, "below_conduction_band_in_HSE06_eV": 0.91}, {"transition": "(0/-1)", "above_valence_band_eV": {"HSE06": 5.82, "PBE0": 6.21, "r2SCAN": 5.04, "r2SCAN_in_the_large_cell": 5.04}, "below_conduction_band_in_HSE06_eV": 0.75}]}, "Mg_Al": {"stable_charges_in_HSE06": [1, 0, -1], "charge_transition_levels": [{"transition": "(+1/0)", "above_valence_band_eV": {"HSE06": 0.18, "PBE0": 0.56}, "below_conduction_band_in_HSE06_eV": 6.39}, {"transition": "(0/-1)", "above_valence_band_eV": {"HSE06": 0.57, "PBE0": 0.95, "r2SCAN": 0.24, "r2SCAN_in_the_large_cell": 0.21}, "below_conduction_band_in_HSE06_eV": 6.0}]}}, "states": [{"method": "HSE06", "charge": 2, "stable_for_fermi_levels_eV": null, "net_spin_μB": 2, "structure": "One Hf lies on a 6-fold site of Al, with 6 O at 1.97 to 2.15 Å. One Mg lies on a 6-fold site of Al, with 6 O at 2.00 to 2.07 Å. Those two atoms are 2.97 Å apart. Its largest moments, in μB, are 0.78 on O, 0.55 on O and 0.37 on O.", "energy_eV": {"HSE06": -16569.311}, "of_which_Kumagai_Oba_correction_eV": 1.142}, {"method": "HSE06", "charge": 1, "stable_for_fermi_levels_eV": [0.0, 0.15], "net_spin_μB": 1, "structure": "One Hf lies on a 6-fold site of Al, with 6 O at 1.96 to 2.16 Å. One Mg lies on a 6-fold site of Al, with 6 O at 1.97 to 2.08 Å. Those two atoms are 2.95 Å apart. Its largest moments, in μB, are 0.79 on O.", "energy_eV": {"HSE06": -16569.656}, "of_which_Kumagai_Oba_correction_eV": 0.389, "nearest_atoms": ["Hf -0.01 1.48 0.07", "Mg 0.01 -1.48 -0.07", "O -0.43 -0.02 1.28", "O 1.92 -1.42 0.39", "O -0.36 3.10 1.21", "O 1.99 1.49 0.39", "O 0.10 -3.01 -1.40", "O -1.94 -1.44 -0.68", "O -0.31 -3.05 1.24", "O 0.09 0.06 -1.48", "O -1.98 1.51 -0.65", "O 0.11 3.04 -1.41"], "next_state_found": {"method": "HSE06", "higher_by_eV": {"HSE06": 0.06}, "net_spin_μB": 1, "structure": "One Hf lies on a 6-fold site of Al, with 6 O at 1.96 to 2.16 Å. One Mg lies on a 6-fold site of Al, with 6 O at 1.95 to 2.15 Å. Those two atoms are 3.01 Å apart. Its largest moments, in μB, are 0.59 on O and 0.32 on O."}}, {"method": "HSE06", "charge": 0, "stable_for_fermi_levels_eV": [0.15, 6.15], "net_spin_μB": 0, "structure": "One Hf lies on a 6-fold site of Al, with 6 O at 1.95 to 2.17 Å. One Mg lies on a 6-fold site of Al, with 6 O at 1.96 to 2.18 Å. Those two atoms are 2.99 Å apart.", "energy_eV": {"HSE06": -16569.511}, "of_which_Kumagai_Oba_correction_eV": 0, "nearest_atoms": ["Hf 0.01 1.49 0.03", "Mg -0.01 -1.49 -0.03", "O -0.44 0.04 1.26", "O -0.40 -3.01 1.16", "O 1.94 -1.36 0.34", "O 2.01 1.52 0.35", "O -0.35 3.13 1.17", "O 0.11 -2.96 -1.45", "O -1.95 -1.38 -0.74", "O 0.10 0.09 -1.51", "O -1.97 1.56 -0.69", "O 0.12 3.08 -1.45"], "next_state_found": {"method": "HSE06", "higher_by_eV": {"HSE06": 0.08}, "net_spin_μB": 0, "structure": "One Hf lies on a 6-fold site of Al, with 6 O at 2.01 to 2.14 Å. One Mg lies on a 6-fold site of Al, with 6 O at 1.95 to 2.18 Å. Those two atoms are 3.11 Å apart."}}, {"method": "HSE06", "charge": -1, "stable_for_fermi_levels_eV": [6.15, 6.17], "net_spin_μB": 1, "structure": "One Hf lies on a 6-fold site of Al, with 6 O at 2.05 to 2.27 Å. One Mg lies on a 6-fold site of Al, with 6 O at 1.97 to 2.18 Å. Those two atoms are 3.15 Å apart. Its largest moments, in μB, are 0.40 on Hf.", "energy_eV": {"HSE06": -16563.362}, "of_which_Kumagai_Oba_correction_eV": -0.029, "nearest_atoms": ["Hf 0.81 0.74 1.13", "Mg -0.81 -0.74 -1.13", "O -2.75 -0.71 -1.46", "O -0.43 -2.31 -2.29", "O -0.42 0.88 -2.26", "O 0.51 -1.03 2.11", "O -1.07 0.87 0.32", "O 0.55 2.54 2.10", "O 2.86 0.76 1.32", "O 1.11 -0.83 -0.39", "O -0.95 -2.32 0.30", "O 1.03 2.34 -0.46"]}, {"method": "HSE06", "charge": -2, "stable_for_fermi_levels_eV": [6.17, 6.57], "net_spin_μB": 0, "structure": "One Hf lies 0.35 Å from a 6-fold site of Al, with 6 O at 2.05 to 2.35 Å. One Mg lies on a 6-fold site of Al, with 6 O at 1.98 to 2.18 Å. Those two atoms are 3.19 Å apart.", "energy_eV": {"HSE06": -16557.195}, "of_which_Kumagai_Oba_correction_eV": 0.28, "nearest_atoms": ["Hf 0.79 0.74 1.18", "Mg -0.79 -0.74 -1.18", "O -2.74 -0.72 -1.52", "O -0.42 -2.32 -2.35", "O -0.41 0.88 -2.31", "O 1.13 -0.83 -0.45", "O 0.46 -1.10 2.02", "O 0.50 2.60 2.01", "O -1.07 0.88 0.27", "O 2.86 0.75 1.27", "O -0.95 -2.35 0.22", "O 1.04 2.35 -0.52"]}, {"method": "HSE06", "charge": -3, "stable_for_fermi_levels_eV": null, "net_spin_μB": 1, "structure": "One Hf lies 0.42 Å from a 6-fold site of Al, with 6 O at 2.07 to 2.41 Å. One Mg lies on a 6-fold site of Al, with 6 O at 1.98 to 2.18 Å. Those two atoms are 3.13 Å apart. Its largest moments, in μB, are 0.37 on Hf, 0.25 on Al and 0.10 on O.", "energy_eV": {"HSE06": -16549.699}, "of_which_Kumagai_Oba_correction_eV": 1.085}], "search": {"charges_tried": [-4, -3, -2, -1, 0, 1, 2], "r2SCAN_relaxations_in_the_small_cell": 377, "r2SCAN_relaxations_in_the_main_cell": 28, "HSE06_relaxations": 14}, "host_crystal": {"lattice": "relaxed in r²SCAN", "primitive_cell_Å": ["0.0000 2.9092 0.0000", "-1.3529 0.0000 5.4543", "5.9033 -1.4546 -0.0127"], "atoms_Å": ["Al 0.6674 0.0000 1.6106", "Al 3.8830 1.4546 3.8310", "Al 3.7904 0.0000 0.9883", "Al 0.7599 1.4546 4.4533", "O 1.0732 0.0000 3.3170", "O 3.4771 1.4546 2.1246", "O 1.9574 0.0000 0.3608", "O 2.5929 1.4546 5.0808", "O 4.8216 0.0000 4.1177", "O -0.2713 1.4546 1.3239"], "static_permittivity_in_r2SCAN_xx_yy_zz": [8.1, 8.5, 8.4], "supercells": {"small": {"atoms": 100, "nearest_image_Å": 10.2}, "main": {"atoms": 190, "nearest_image_Å": 12.9, "matrix": [[4, -1, 0], [1, -1, -2], [3, 2, 1]], "k_point": [0.188, 0.353, 0.25]}, "large": {"atoms": 380, "nearest_image_Å": 16.2}}}, "run_times": ["search of many r²SCAN relaxations, four at a time, in the small cell, 10 runs (100 atoms): 676 to 1,292 s each on 16 vCPUs (AMD EPYC).", "r²SCAN relaxation, in the main cell, 29 runs: 33 to 390 s each on 8 vCPUs (AMD EPYC, Intel Xeon).", "HSE06 band edges, in the primitive cell (10 atoms): 11 s on 32 vCPUs (AMD EPYC).", "r²SCAN band edges, in the primitive cell, 2 runs (10 atoms): 6 to 38 s each on 32 vCPUs (AMD EPYC).", "HSE06 relaxation, in the main cell, 15 runs: 5 to 18 s each on one H100.", "r²SCAN relaxation, in the large cell, 4 runs: 4 to 8 s each on one H100.", "PBE0 relaxation, in the main cell, 5 runs: 5 to 11 s each on one H100.", "PBE0 band edges, in the primitive cell (10 atoms): 12 s on 32 vCPUs (AMD EPYC)."]}